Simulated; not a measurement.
{"material": "amorphous Hf₀.₈Al₀.₂O₁.₁₆N₀.₅ on 4H-SiC", "family": "amorphous insulators on GaN and silicon carbide", "design": {"channel": "4H-SiC", "host": "Hf", "guest": "Al", "share": 0.2, "nitrogen": 0.3}, "what": "one periodic stack of amorphous Hf₀.₈Al₀.₂O₁.₁₆N₀.₅ and 4H-SiC(0001), with two interfaces", "formula": "Al8Hf30C120H24N22O51Si120", "method": "Quenched from the melt with the learned potential PET-MAD, and partly relaxed in r²SCAN with the channel's inner planes held. The barriers use this stack's line-up, HSE06 edges for the channel, and dielectric-dependent PBE0 edges for the vibrating glass. The channel is two mirrored halves, whose backs are capped with hydrogen and face each other across a gap.", "check_against_measurements": {"summary": "Barriers for holes were compared with 18 photoemission values from three groups, mostly of simple oxides on GaN. A change of insulator within one group's values was 0.63 eV off, against 1.03 eV for predicting no change, but among the metal oxides alone it was hardly better than predicting no change. Barriers for electrons failed the same check (1.6 eV off, no better than no change), and oxynitrides, the interface's own dipole and the other properties are unchecked.", "properties": {"barrier for holes": {"bar": "missed, with an error in a change of 0.63 eV, where 0.5 was allowed and predicting no change gives 1.03", "least_change_taken_as_resolved": "0.65 eV"}}, "failed": {"barrier for electrons": "an error in a change of 1.63 eV, against a bar of 0.50 and 1.60 for predicting no change"}}, "known_limit": "Against 12 measured cases on GaN and SiC, ten of this method's conduction edges were within about 0.8 eV, as often high as low. MgO's was about 3 eV too low, and that of an oxide of Al and Ti 1.5 eV too high. So a change in the barrier for electrons between insulators was no better than predicting none.", "caveats": ["By our own rule, a cell is partly crystallised if its cations' strongest Bragg peak is over half a perfect crystal's. Glassy ones have 0.15 to 0.4 of it, and some lie between.", "The hybrid's gaps of these glasses can miss those of real films by about 2 eV either way. Silica's is 9.9 eV against a measured 8.9 (Afanas'ev and Stesmans, 2000), and MgO's barriers on GaN are 2.3 eV for holes and 0.1 for electrons, against a measured 1.2 and 2.8 (Supardan and colleagues, 2019)."], "against_photoemission": "This very pair wasn't compared. In the check's HfO₂ on 4H-SiC, the insulator's conduction edge over the channel's valence edge is 0.23 eV above one group's measured value, and the barrier for holes is 0.57 eV above one group's measured value. Nitrogen moves the valence edge, and this design may miss by another amount.", "quench_ps": 13.8, "partly_crystallised": false, "strongest_bragg_peak_of_the_cations": 0.313, "barriers_ev": {"electrons": 0.195, "holes": 0.995}, "r2scan_gap_at_one_k_point_ev": 3.027, "largest_force_left_ev_angstrom": 0.091, "structure_from_learned_potential": {"lattice_angstrom": [[9.228, 5.328, 0.0], [-9.228, 5.328, 0.0], [0.0, 0.0, 43.418]], "sites_fractional": [["Si", 0.9978, 0.5029, 0.6307], ["Si", 0.1664, 0.8422, 0.6314], ["Si", 0.9983, 0.0042, 0.6308], ["Si", 0.1634, 0.3359, 0.6318], ["Si", 0.3281, 0.6706, 0.6317], ["Si", 0.3313, 0.1705, 0.6312], ["Si", 0.4967, 0.502, 0.6314], ["Si", 0.6655, 0.8324, 0.6323], ["Si", 0.4973, 0.005, 0.6325], ["Si", 0.6629, 0.3356, 0.6311], ["Si", 0.8326, 0.6683, 0.6315], ["Si", 0.8284, 0.1707, 0.6322], ["C", 0.1636, 0.672, 0.6172], ["C", 0.3323, 0.0048, 0.6169], ["C", 0.1654, 0.1706, 0.6169], ["C", 0.3297, 0.5037, 0.6175], ["C", 0.4988, 0.8358, 0.6182], ["C", 0.4967, 0.3359, 0.6167], ["C", 0.6649, 0.6674, 0.6173], ["C", 0.8296, 0.0022, 0.6174], ["C", 0.6636, 0.1687, 0.6167], ["C", 0.8318, 0.5018, 0.6169], ["C", 0.9986, 0.8368, 0.6171], ["C", 0.9977, 0.3354, 0.6174], ["Si", 0.1662, 0.6678, 0.5733], ["Si", 0.3334, 0.0011, 0.5732], ["Si", 0.1667, 0.1675, 0.5732], ["Si", 0.3327, 0.5007, 0.5735], ["Si", 0.5001, 0.8339, 0.5738], ["Si", 0.4993, 0.3335, 0.5732], ["Si", 0.6662, 0.6668, 0.5734], ["Si", 0.8321, 0.0002, 0.5735], ["Si", 0.666, 0.1666, 0.5734], ["Si", 0.833, 0.5001, 0.5733], ["Si", 0.9998, 0.8339, 0.5733], ["Si", 0.9995, 0.3334, 0.5734], ["C", 0.1667, 0.5, 0.5588], ["C", 0.3333, 0.8333, 0.5588], ["C", 0.1667, 1.0, 0.5588], ["C", 0.3333, 0.3333, 0.5588], ["C", 0.5, 0.6667, 0.5588], ["C", 0.5, 0.1667, 0.5588], ["C", 0.6667, 0.5, 0.5588], ["C", 0.8333, 0.8333, 0.5588], ["C", 0.6667, 1.0, 0.5588], ["C", 0.8333, 0.3333, 0.5588], ["C", 0.0, 0.6667, 0.5588], ["C", 0.0, 0.1667, 0.5588], ["Si", 0.1667, 0.5, 0.5152], ["Si", 0.3333, 0.8333, 0.5152], ["Si", 0.1667, 1.0, 0.5152], ["Si", 0.3333, 0.3333, 0.5152], ["Si", 0.5, 0.6667, 0.5152], ["Si", 0.5, 0.1667, 0.5152], ["Si", 0.6667, 0.5, 0.5152], ["Si", 0.8333, 0.8333, 0.5152], ["Si", 0.6667, 1.0, 0.5152], ["Si", 0.8333, 0.3333, 0.5152], ["Si", 0.0, 0.6667, 0.5152], ["Si", 0.0, 0.1667, 0.5152], ["C", 0.1667, 0.6667, 0.5007], ["C", 0.3333, 0.0, 0.5007], ["C", 0.1667, 0.1667, 0.5007], ["C", 0.3333, 0.5, 0.5007], ["C", 0.5, 0.8333, 0.5007], ["C", 0.5, 0.3333, 0.5007], ["C", 0.6667, 0.6667, 0.5007], ["C", 0.8333, 0.0, 0.5007], ["C", 0.6667, 0.1667, 0.5007], ["C", 0.8333, 0.5, 0.5007], ["C", 0.0, 0.8333, 0.5007], ["C", 0.0, 0.3333, 0.5007], ["Si", 0.1667, 0.6667, 0.4572], ["Si", 0.3333, 0.0, 0.4572], ["Si", 0.1667, 0.1667, 0.4572], ["Si", 0.3333, 0.5, 0.4572], ["Si", 0.5, 0.8333, 0.4572], ["Si", 0.5, 0.3333, 0.4572], ["Si", 0.6667, 0.6667, 0.4572], ["Si", 0.8333, 0.0, 0.4572], ["Si", 0.6667, 0.1667, 0.4572], ["Si", 0.8333, 0.5, 0.4572], ["Si", 0.0, 0.8333, 0.4572], ["Si", 0.0, 0.3333, 0.4572], ["C", 1.0, 0.5, 0.4428], ["C", 0.1667, 0.8333, 0.4428], ["C", 0.0, 0.0, 0.4428], ["C", 0.1667, 0.3333, 0.4428], ["C", 0.3333, 0.6667, 0.4428], ["C", 0.3333, 0.1667, 0.4428], ["C", 0.5, 0.5, 0.4428], ["C", 0.6667, 0.8333, 0.4428], ["C", 0.5, 1.0, 0.4428], ["C", 0.6667, 0.3333, 0.4428], ["C", 0.8333, 0.6667, 0.4428], ["C", 0.8333, 0.1667, 0.4428], ["Si", 1.0, 0.5, 0.3992], ["Si", 0.1667, 0.8333, 0.3992], ["Si", 0.0, 0.0, 0.3992], ["Si", 0.1667, 0.3333, 0.3992], ["Si", 0.3333, 0.6667, 0.3992], ["Si", 0.3333, 0.1667, 0.3992], ["Si", 0.5, 0.5, 0.3992], ["Si", 0.6667, 0.8333, 0.3992], ["Si", 0.5, 1.0, 0.3992], ["Si", 0.6667, 0.3333, 0.3992], ["Si", 0.8333, 0.6667, 0.3992], ["Si", 0.8333, 0.1667, 0.3992], ["C", 0.1667, 0.6667, 0.3847], ["C", 0.3333, 0.0, 0.3847], ["C", 0.1667, 0.1667, 0.3847], ["C", 0.3333, 0.5, 0.3847], ["C", 0.5, 0.8333, 0.3847], ["C", 0.5, 0.3333, 0.3847], ["C", 0.6667, 0.6667, 0.3847], ["C", 0.8333, 0.0, 0.3847], ["C", 0.6667, 0.1667, 0.3847], ["C", 0.8333, 0.5, 0.3847], ["C", 0.0, 0.8333, 0.3847], ["C", 0.0, 0.3333, 0.3847], ["H", 0.1667, 0.6667, 0.36], ["H", 0.3333, 0.0, 0.36], ["H", 0.1667, 0.1667, 0.36], ["H", 0.3333, 0.5, 0.36], ["H", 0.5, 0.8333, 0.36], ["H", 0.5, 0.3333, 0.36], ["H", 0.6667, 0.6667, 0.36], ["H", 0.8333, 0.0, 0.36], ["H", 0.6667, 0.1667, 0.36], ["H", 0.8333, 0.5, 0.36], ["H", 0.0, 0.8333, 0.36], ["H", 0.0, 0.3333, 0.36], ["Si", 0.0048, 0.5035, 0.0004], ["Si", 0.1683, 0.8334, 0.9988], ["Si", 0.0021, 0.0035, 0.9988], ["Si", 0.1676, 0.3361, 0.0013], ["Si", 0.3387, 0.6708, 0.9992], ["Si", 0.3368, 0.1699, 0.0008], ["Si", 0.5065, 0.5044, 0.0005], ["Si", 0.6704, 0.8375, 0.0004], ["Si", 0.5041, 0.0034, 0.9985], ["Si", 0.6681, 0.3339, 0.9994], ["Si", 0.8376, 0.6716, 0.9995], ["Si", 0.8367, 0.1713, 0.9998], ["C", 0.1711, 0.6695, 0.0142], ["C", 0.3355, 0.0016, 0.0135], ["C", 0.1685, 0.1688, 0.0143], ["C", 0.3366, 0.5026, 0.0141], ["C", 0.5039, 0.8371, 0.0143], ["C", 0.5034, 0.3355, 0.0147], ["C", 0.6718, 0.6717, 0.0144], ["C", 0.8363, 0.0036, 0.014], ["C", 0.6692, 0.1697, 0.0139], ["C", 0.8349, 0.5025, 0.0132], ["C", 0.0025, 0.8365, 0.0138], ["C", 0.0021, 0.3364, 0.015], ["Si", 0.1677, 0.6674, 0.0578], ["Si", 0.3337, 0.9999, 0.0575], ["Si", 0.1667, 0.1666, 0.058], ["Si", 0.3338, 0.5006, 0.0579], ["Si", 0.5006, 0.8341, 0.0578], ["Si", 0.5006, 0.3334, 0.0581], ["Si", 0.6678, 0.6678, 0.0581], ["Si", 0.8337, 0.0005, 0.0578], ["Si", 0.6668, 0.1671, 0.0577], ["Si", 0.8334, 0.5004, 0.0576], ["Si", 0.0003, 0.8339, 0.0576], ["Si", 0.0003, 0.3339, 0.0583], ["C", 0.1667, 0.5, 0.0724], ["C", 0.3333, 0.8333, 0.0724], ["C", 0.1667, 1.0, 0.0724], ["C", 0.3333, 0.3333, 0.0724], ["C", 0.5, 0.6667, 0.0724], ["C", 0.5, 0.1667, 0.0724], ["C", 0.6667, 0.5, 0.0724], ["C", 0.8333, 0.8333, 0.0724], ["C", 0.6667, 1.0, 0.0724], ["C", 0.8333, 0.3333, 0.0724], ["C", 0.0, 0.6667, 0.0724], ["C", 0.0, 0.1667, 0.0724], ["Si", 0.1667, 0.5, 0.116], ["Si", 0.3333, 0.8333, 0.116], ["Si", 0.1667, 1.0, 0.116], ["Si", 0.3333, 0.3333, 0.116], ["Si", 0.5, 0.6667, 0.116], ["Si", 0.5, 0.1667, 0.116], ["Si", 0.6667, 0.5, 0.116], ["Si", 0.8333, 0.8333, 0.116], ["Si", 0.6667, 1.0, 0.116], ["Si", 0.8333, 0.3333, 0.116], ["Si", 0.0, 0.6667, 0.116], ["Si", 0.0, 0.1667, 0.116], ["C", 0.1667, 0.6667, 0.1305], ["C", 0.3333, 0.0, 0.1305], ["C", 0.1667, 0.1667, 0.1305], ["C", 0.3333, 0.5, 0.1305], ["C", 0.5, 0.8333, 0.1305], ["C", 0.5, 0.3333, 0.1305], ["C", 0.6667, 0.6667, 0.1305], ["C", 0.8333, 0.0, 0.1305], ["C", 0.6667, 0.1667, 0.1305], ["C", 0.8333, 0.5, 0.1305], ["C", 0.0, 0.8333, 0.1305], ["C", 0.0, 0.3333, 0.1305], ["Si", 0.1667, 0.6667, 0.174], ["Si", 0.3333, 0.0, 0.174], ["Si", 0.1667, 0.1667, 0.174], ["Si", 0.3333, 0.5, 0.174], ["Si", 0.5, 0.8333, 0.174], ["Si", 0.5, 0.3333, 0.174], ["Si", 0.6667, 0.6667, 0.174], ["Si", 0.8333, 0.0, 0.174], ["Si", 0.6667, 0.1667, 0.174], ["Si", 0.8333, 0.5, 0.174], ["Si", 0.0, 0.8333, 0.174], ["Si", 0.0, 0.3333, 0.174], ["C", 1.0, 0.5, 0.1883], ["C", 0.1667, 0.8333, 0.1883], ["C", 0.0, 0.0, 0.1883], ["C", 0.1667, 0.3333, 0.1883], ["C", 0.3333, 0.6667, 0.1883], ["C", 0.3333, 0.1667, 0.1883], ["C", 0.5, 0.5, 0.1883], ["C", 0.6667, 0.8333, 0.1883], ["C", 0.5, 1.0, 0.1883], ["C", 0.6667, 0.3333, 0.1883], ["C", 0.8333, 0.6667, 0.1883], ["C", 0.8333, 0.1667, 0.1883], ["Si", 1.0, 0.5, 0.232], ["Si", 0.1667, 0.8333, 0.232], ["Si", 0.0, 0.0, 0.232], ["Si", 0.1667, 0.3333, 0.232], ["Si", 0.3333, 0.6667, 0.232], ["Si", 0.3333, 0.1667, 0.232], ["Si", 0.5, 0.5, 0.232], ["Si", 0.6667, 0.8333, 0.232], ["Si", 0.5, 1.0, 0.232], ["Si", 0.6667, 0.3333, 0.232], ["Si", 0.8333, 0.6667, 0.232], ["Si", 0.8333, 0.1667, 0.232], ["C", 0.1667, 0.6667, 0.2465], ["C", 0.3333, 0.0, 0.2465], ["C", 0.1667, 0.1667, 0.2465], ["C", 0.3333, 0.5, 0.2465], ["C", 0.5, 0.8333, 0.2465], ["C", 0.5, 0.3333, 0.2465], ["C", 0.6667, 0.6667, 0.2465], ["C", 0.8333, 0.0, 0.2465], ["C", 0.6667, 0.1667, 0.2465], ["C", 0.8333, 0.5, 0.2465], ["C", 0.0, 0.8333, 0.2465], ["C", 0.0, 0.3333, 0.2465], ["H", 0.1667, 0.6667, 0.2711], ["H", 0.3333, 0.0, 0.2711], ["H", 0.1667, 0.1667, 0.2711], ["H", 0.3333, 0.5, 0.2711], ["H", 0.5, 0.8333, 0.2711], ["H", 0.5, 0.3333, 0.2711], ["H", 0.6667, 0.6667, 0.2711], ["H", 0.8333, 0.0, 0.2711], ["H", 0.6667, 0.1667, 0.2711], ["H", 0.8333, 0.5, 0.2711], ["H", 0.0, 0.8333, 0.2711], ["H", 0.0, 0.3333, 0.2711], ["Hf", 0.9886, 0.2008, 0.9303], ["Hf", 0.5346, 0.6643, 0.8789], ["O", 0.6561, 0.3318, 0.6682], ["O", 0.1772, 0.8598, 0.67], ["Hf", 0.8608, 0.3726, 0.8783], ["O", 0.4835, 0.4915, 0.6692], ["O", 0.7329, 0.2196, 0.79], ["O", 0.6905, 0.6739, 0.9077], ["Hf", 0.5419, 0.1542, 0.927], ["Hf", 0.1416, 0.5112, 0.771], ["Hf", 0.3027, 0.2442, 0.8726], ["O", 0.6904, 0.851, 0.8512], ["Hf", 0.7911, 0.0959, 0.7653], ["Al", 0.2484, 0.0506, 0.8173], ["Hf", 0.5006, 0.5505, 0.7487], ["N", 0.999, 0.0047, 0.9588], ["N", 0.9596, 0.5245, 0.7841], ["O", 0.3784, 0.6899, 0.8503], ["Hf", 0.6449, 0.1929, 0.7001], ["O", 0.7397, 0.3418, 0.8388], ["O", 0.2684, 0.7294, 0.7848], ["O", 0.6684, 0.8386, 0.961], ["O", 0.8529, 0.5175, 0.9076], ["N", 0.0249, 0.4981, 0.844], ["Hf", 0.3393, 0.2034, 0.7521], ["O", 0.5215, 0.8375, 0.9036], ["N", 0.1192, 0.0668, 0.8505], ["N", 0.025, 0.365, 0.9017], ["O", 0.0139, 0.8497, 0.9053], ["N", 0.5144, 0.0031, 0.959], ["O", 0.6623, 0.331, 0.9604], ["O", 0.4031, 0.0701, 0.7891], ["Hf", 0.3552, 0.8741, 0.8758], ["O", 0.471, 0.7057, 0.732], ["O", 0.3191, 0.5079, 0.7887], ["O", 0.1738, 0.0221, 0.7297], ["N", 0.8287, 0.1796, 0.6721], ["N", 0.5215, 0.5049, 0.9617], ["O", 0.0124, 0.5096, 0.9629], ["Hf", 0.995, 0.8931, 0.7543], ["O", 0.8385, 0.8532, 0.7222], ["Hf", 0.8321, 0.529, 0.7482], ["Al", 0.8906, 0.3694, 0.8119], ["Hf", 0.7756, 0.7901, 0.8137], ["N", 0.5833, 0.6625, 0.793], ["N", 0.641, 0.0097, 0.7279], ["O", 0.8633, 0.7051, 0.7814], ["Hf", 0.9844, 0.3461, 0.7029], ["N", 0.486, 0.0075, 0.6721], ["O", 0.3174, 0.6822, 0.6701], ["O", 0.6984, 0.1743, 0.8976], ["Hf", 0.6719, 0.5017, 0.9328], ["O", 0.5719, 0.9372, 0.7882], ["N", 0.6679, 0.8221, 0.6735], ["Hf", 0.0531, 0.6503, 0.9306], ["N", 0.2082, 0.8646, 0.845], ["O", 0.179, 0.1856, 0.9137], ["O", 0.5487, 0.5342, 0.8484], ["Hf", 0.4455, 0.7345, 0.8055], ["Hf", 0.1317, 0.6791, 0.6998], ["Al", 0.3231, 0.0176, 0.694], ["Hf", 0.1854, 0.5014, 0.8721], ["O", 0.9148, 0.7499, 0.8415], ["N", 0.1399, 0.5254, 0.7258], ["O", 0.5175, 0.3824, 0.7761], ["O", 0.2039, 0.6829, 0.8987], ["N", 0.3428, 0.3628, 0.7277], ["O", 0.8341, 0.6683, 0.6689], ["Hf", 0.8486, 0.0156, 0.6944], ["N", 0.8198, 0.3537, 0.7259], ["N", 0.8908, 0.9876, 0.7894], ["N", 0.1558, 0.8265, 0.9593], ["O", 0.3375, 0.1745, 0.9622], ["O", 0.995, 0.7064, 0.7289], ["Hf", 0.0336, 0.1623, 0.8211], ["O", 0.9474, 0.1646, 0.7295], ["O", 0.8513, 0.1831, 0.9625], ["O", 0.1695, 0.3358, 0.6704], ["Al", 0.7229, 0.0234, 0.8711], ["N", 0.3475, 0.0284, 0.9034], ["Hf", 0.4963, 0.8302, 0.6955], ["O", 0.2291, 0.3527, 0.8438], ["Al", 0.3303, 0.3427, 0.6868], ["O", 0.8392, 0.0157, 0.905], ["O", 0.8359, 0.6737, 0.9602], ["O", 0.1244, 0.9032, 0.7907], ["Al", 0.0601, 0.885, 0.8648], ["O", 0.9956, 0.0118, 0.6684], ["Hf", 0.0466, 0.7087, 0.813], ["Hf", 0.5669, 0.1612, 0.8226], ["O", 0.8699, 0.1605, 0.8474], ["O", 0.6757, 0.5725, 0.7259], ["Hf", 0.4279, 0.4161, 0.8135], ["O", 0.164, 0.3338, 0.9626], ["N", 0.4206, 0.225, 0.8378], ["O", 0.0096, 0.5089, 0.6693], ["O", 0.0048, 0.302, 0.7912], ["Al", 0.5047, 0.8362, 0.9444], ["Hf", 0.8381, 0.8586, 0.9308], ["Hf", 0.187, 0.0031, 0.9347], ["O", 0.358, 0.6824, 0.9617], ["Al", 0.735, 0.7029, 0.6953], ["O", 0.2273, 0.1933, 0.7934], ["Hf", 0.3435, 0.3799, 0.9364], ["Hf", 0.4447, 0.9624, 0.7548], ["N", 0.3552, 0.486, 0.8978], ["O", 0.5505, 0.0078, 0.852], ["N", 0.4618, 0.1352, 0.7268], ["O", 0.4966, 0.3299, 0.9112], ["O", 0.3243, 0.1737, 0.6705], ["O", 0.3137, 0.8495, 0.7189]]}, "structure_after_r2scan": {"lattice_angstrom": [[9.228, 5.328, 0.0], [-9.228, 5.328, 0.0], [0.0, 0.0, 43.418]], "sites_fractional": [["Si", 0.9988, 0.5013, 0.6308], ["Si", 0.1664, 0.8392, 0.6314], ["Si", 0.9984, 0.0017, 0.6308], ["Si", 0.1641, 0.3335, 0.6314], ["Si", 0.3283, 0.6677, 0.6316], ["Si", 0.3313, 0.1674, 0.6309], ["Si", 0.4965, 0.4988, 0.6312], ["Si", 0.666, 0.8294, 0.6322], ["Si", 0.4973, 0.0016, 0.6326], ["Si", 0.663, 0.3334, 0.6308], ["Si", 0.8324, 0.6657, 0.6315], ["Si", 0.8293, 0.1684, 0.632], ["C", 0.1642, 0.67, 0.6171], ["C", 0.3321, 0.0022, 0.6168], ["C", 0.1656, 0.1681, 0.6168], ["C", 0.3301, 0.5016, 0.6172], ["C", 0.4991, 0.8332, 0.6181], ["C", 0.4967, 0.3334, 0.6164], ["C", 0.6648, 0.6645, 0.6171], ["C", 0.8301, 1.0, 0.6172], ["C", 0.6638, 0.1666, 0.6166], ["C", 0.8324, 0.4999, 0.617], ["C", 0.9987, 0.8345, 0.6172], ["C", 0.9986, 0.334, 0.6173], ["Si", 0.1662, 0.6674, 0.5733], ["Si", 0.3333, 0.0007, 0.5733], ["Si", 0.1666, 0.167, 0.5732], ["Si", 0.3327, 0.5004, 0.5735], ["Si", 0.5003, 0.8334, 0.5739], ["Si", 0.4992, 0.333, 0.5732], ["Si", 0.6662, 0.6662, 0.5735], ["Si", 0.8321, 0.9997, 0.5736], ["Si", 0.666, 0.1662, 0.5734], ["Si", 0.8332, 0.4998, 0.5734], ["Si", 0.9999, 0.8334, 0.5735], ["Si", 0.9996, 0.3332, 0.5734], ["C", 0.1667, 0.5, 0.5588], ["C", 0.3333, 0.8333, 0.5588], ["C", 0.1667, 1.0, 0.5588], ["C", 0.3333, 0.3333, 0.5588], ["C", 0.5, 0.6667, 0.5588], ["C", 0.5, 0.1667, 0.5588], ["C", 0.6667, 0.5, 0.5588], ["C", 0.8333, 0.8333, 0.5588], ["C", 0.6667, 1.0, 0.5588], ["C", 0.8333, 0.3333, 0.5588], ["C", 0.0, 0.6667, 0.5588], ["C", 0.0, 0.1667, 0.5588], ["Si", 0.1667, 0.5, 0.5152], ["Si", 0.3333, 0.8333, 0.5152], ["Si", 0.1667, 1.0, 0.5152], ["Si", 0.3333, 0.3333, 0.5152], ["Si", 0.5, 0.6667, 0.5152], ["Si", 0.5, 0.1667, 0.5152], ["Si", 0.6667, 0.5, 0.5152], ["Si", 0.8333, 0.8333, 0.5152], ["Si", 0.6667, 1.0, 0.5152], ["Si", 0.8333, 0.3333, 0.5152], ["Si", 0.0, 0.6667, 0.5152], ["Si", 0.0, 0.1667, 0.5152], ["C", 0.1667, 0.6667, 0.5007], ["C", 0.3333, 0.0, 0.5007], ["C", 0.1667, 0.1667, 0.5007], ["C", 0.3333, 0.5, 0.5007], ["C", 0.5, 0.8333, 0.5007], ["C", 0.5, 0.3333, 0.5007], ["C", 0.6667, 0.6667, 0.5007], ["C", 0.8333, 0.0, 0.5007], ["C", 0.6667, 0.1667, 0.5007], ["C", 0.8333, 0.5, 0.5007], ["C", 0.0, 0.8333, 0.5007], ["C", 0.0, 0.3333, 0.5007], ["Si", 0.1667, 0.6667, 0.4572], ["Si", 0.3333, 0.0, 0.4572], ["Si", 0.1667, 0.1667, 0.4572], ["Si", 0.3333, 0.5, 0.4572], ["Si", 0.5, 0.8333, 0.4572], ["Si", 0.5, 0.3333, 0.4572], ["Si", 0.6667, 0.6667, 0.4572], ["Si", 0.8333, 0.0, 0.4572], ["Si", 0.6667, 0.1667, 0.4572], ["Si", 0.8333, 0.5, 0.4572], ["Si", 0.0, 0.8333, 0.4572], ["Si", 0.0, 0.3333, 0.4572], ["C", 1.0, 0.5, 0.4428], ["C", 0.1667, 0.8333, 0.4428], ["C", 0.0, 0.0, 0.4428], ["C", 0.1667, 0.3333, 0.4428], ["C", 0.3333, 0.6667, 0.4428], ["C", 0.3333, 0.1667, 0.4428], ["C", 0.5, 0.5, 0.4428], ["C", 0.6667, 0.8333, 0.4428], ["C", 0.5, 1.0, 0.4428], ["C", 0.6667, 0.3333, 0.4428], ["C", 0.8333, 0.6667, 0.4428], ["C", 0.8333, 0.1667, 0.4428], ["Si", 1.0, 0.5, 0.3992], ["Si", 0.1667, 0.8333, 0.3992], ["Si", 0.0, 0.0, 0.3992], ["Si", 0.1667, 0.3333, 0.3992], ["Si", 0.3333, 0.6667, 0.3992], ["Si", 0.3333, 0.1667, 0.3992], ["Si", 0.5, 0.5, 0.3992], ["Si", 0.6667, 0.8333, 0.3992], ["Si", 0.5, 1.0, 0.3992], ["Si", 0.6667, 0.3333, 0.3992], ["Si", 0.8333, 0.6667, 0.3992], ["Si", 0.8333, 0.1667, 0.3992], ["C", 0.1667, 0.6667, 0.3847], ["C", 0.3333, 0.0, 0.3847], ["C", 0.1667, 0.1667, 0.3847], ["C", 0.3333, 0.5, 0.3847], ["C", 0.5, 0.8333, 0.3847], ["C", 0.5, 0.3333, 0.3847], ["C", 0.6667, 0.6667, 0.3847], ["C", 0.8333, 0.0, 0.3847], ["C", 0.6667, 0.1667, 0.3847], ["C", 0.8333, 0.5, 0.3847], ["C", 0.0, 0.8333, 0.3847], ["C", 0.0, 0.3333, 0.3847], ["H", 0.1667, 0.6667, 0.36], ["H", 0.3333, 0.0, 0.36], ["H", 0.1667, 0.1667, 0.36], ["H", 0.3333, 0.5, 0.36], ["H", 0.5, 0.8333, 0.36], ["H", 0.5, 0.3333, 0.36], ["H", 0.6667, 0.6667, 0.36], ["H", 0.8333, 0.0, 0.36], ["H", 0.6667, 0.1667, 0.36], ["H", 0.8333, 0.5, 0.36], ["H", 0.0, 0.8333, 0.36], ["H", 0.0, 0.3333, 0.36], ["Si", 0.0036, 0.4999, 0.0002], ["Si", 0.1671, 0.8295, 0.9986], ["Si", 0.0005, 0.9987, 0.9984], ["Si", 0.1651, 0.3314, 0.0013], ["Si", 0.3369, 0.6657, 0.9993], ["Si", 0.3352, 0.1652, 0.0009], ["Si", 0.5047, 0.4995, 0.0003], ["Si", 0.6692, 0.833, 0.0005], ["Si", 0.5027, 0.9982, 0.9985], ["Si", 0.6665, 0.3291, 0.9996], ["Si", 0.8362, 0.6666, 0.9996], ["Si", 0.8354, 0.1672, 0.9996], ["C", 0.17, 0.6658, 0.0142], ["C", 0.3347, 0.9978, 0.0136], ["C", 0.1671, 0.1649, 0.0142], ["C", 0.3348, 0.4981, 0.014], ["C", 0.5027, 0.8325, 0.0144], ["C", 0.502, 0.3312, 0.0148], ["C", 0.6706, 0.6676, 0.0143], ["C", 0.8351, 0.9999, 0.0139], ["C", 0.6682, 0.1655, 0.0139], ["C", 0.8338, 0.4985, 0.0133], ["C", 0.0013, 0.8325, 0.0137], ["C", 0.0005, 0.3331, 0.0148], ["Si", 0.1675, 0.6668, 0.0577], ["Si", 0.3335, 0.9992, 0.0575], ["Si", 0.1664, 0.1658, 0.0579], ["Si", 0.3334, 0.4997, 0.0578], ["Si", 0.5004, 0.8334, 0.0578], ["Si", 0.5003, 0.3326, 0.0581], ["Si", 0.6676, 0.6671, 0.058], ["Si", 0.8336, 0.9999, 0.0577], ["Si", 0.6666, 0.1663, 0.0576], ["Si", 0.8332, 0.4997, 0.0576], ["Si", 0.0, 0.8333, 0.0575], ["Si", 1.0, 0.3334, 0.0581], ["C", 0.1667, 0.5, 0.0724], ["C", 0.3333, 0.8333, 0.0724], ["C", 0.1667, 1.0, 0.0724], ["C", 0.3333, 0.3333, 0.0724], ["C", 0.5, 0.6667, 0.0724], ["C", 0.5, 0.1667, 0.0724], ["C", 0.6667, 0.5, 0.0724], ["C", 0.8333, 0.8333, 0.0724], ["C", 0.6667, 1.0, 0.0724], ["C", 0.8333, 0.3333, 0.0724], ["C", 0.0, 0.6667, 0.0724], ["C", 0.0, 0.1667, 0.0724], ["Si", 0.1667, 0.5, 0.116], ["Si", 0.3333, 0.8333, 0.116], ["Si", 0.1667, 1.0, 0.116], ["Si", 0.3333, 0.3333, 0.116], ["Si", 0.5, 0.6667, 0.116], ["Si", 0.5, 0.1667, 0.116], ["Si", 0.6667, 0.5, 0.116], ["Si", 0.8333, 0.8333, 0.116], ["Si", 0.6667, 1.0, 0.116], ["Si", 0.8333, 0.3333, 0.116], ["Si", 0.0, 0.6667, 0.116], ["Si", 0.0, 0.1667, 0.116], ["C", 0.1667, 0.6667, 0.1305], ["C", 0.3333, 0.0, 0.1305], ["C", 0.1667, 0.1667, 0.1305], ["C", 0.3333, 0.5, 0.1305], ["C", 0.5, 0.8333, 0.1305], ["C", 0.5, 0.3333, 0.1305], ["C", 0.6667, 0.6667, 0.1305], ["C", 0.8333, 0.0, 0.1305], ["C", 0.6667, 0.1667, 0.1305], ["C", 0.8333, 0.5, 0.1305], ["C", 0.0, 0.8333, 0.1305], ["C", 0.0, 0.3333, 0.1305], ["Si", 0.1667, 0.6667, 0.174], ["Si", 0.3333, 0.0, 0.174], ["Si", 0.1667, 0.1667, 0.174], ["Si", 0.3333, 0.5, 0.174], ["Si", 0.5, 0.8333, 0.174], ["Si", 0.5, 0.3333, 0.174], ["Si", 0.6667, 0.6667, 0.174], ["Si", 0.8333, 0.0, 0.174], ["Si", 0.6667, 0.1667, 0.174], ["Si", 0.8333, 0.5, 0.174], ["Si", 0.0, 0.8333, 0.174], ["Si", 0.0, 0.3333, 0.174], ["C", 1.0, 0.5, 0.1883], ["C", 0.1667, 0.8333, 0.1883], ["C", 0.0, 0.0, 0.1883], ["C", 0.1667, 0.3333, 0.1883], ["C", 0.3333, 0.6667, 0.1883], ["C", 0.3333, 0.1667, 0.1883], ["C", 0.5, 0.5, 0.1883], ["C", 0.6667, 0.8333, 0.1883], ["C", 0.5, 1.0, 0.1883], ["C", 0.6667, 0.3333, 0.1883], ["C", 0.8333, 0.6667, 0.1883], ["C", 0.8333, 0.1667, 0.1883], ["Si", 1.0, 0.5, 0.232], ["Si", 0.1667, 0.8333, 0.232], ["Si", 0.0, 0.0, 0.232], ["Si", 0.1667, 0.3333, 0.232], ["Si", 0.3333, 0.6667, 0.232], ["Si", 0.3333, 0.1667, 0.232], ["Si", 0.5, 0.5, 0.232], ["Si", 0.6667, 0.8333, 0.232], ["Si", 0.5, 1.0, 0.232], ["Si", 0.6667, 0.3333, 0.232], ["Si", 0.8333, 0.6667, 0.232], ["Si", 0.8333, 0.1667, 0.232], ["C", 0.1667, 0.6667, 0.2465], ["C", 0.3333, 0.0, 0.2465], ["C", 0.1667, 0.1667, 0.2465], ["C", 0.3333, 0.5, 0.2465], ["C", 0.5, 0.8333, 0.2465], ["C", 0.5, 0.3333, 0.2465], ["C", 0.6667, 0.6667, 0.2465], ["C", 0.8333, 0.0, 0.2465], ["C", 0.6667, 0.1667, 0.2465], ["C", 0.8333, 0.5, 0.2465], ["C", 0.0, 0.8333, 0.2465], ["C", 0.0, 0.3333, 0.2465], ["H", 0.1667, 0.6667, 0.2711], ["H", 0.3333, 0.0, 0.2711], ["H", 0.1667, 0.1667, 0.2711], ["H", 0.3333, 0.5, 0.2711], ["H", 0.5, 0.8333, 0.2711], ["H", 0.5, 0.3333, 0.2711], ["H", 0.6667, 0.6667, 0.2711], ["H", 0.8333, 0.0, 0.2711], ["H", 0.6667, 0.1667, 0.2711], ["H", 0.8333, 0.5, 0.2711], ["H", 0.0, 0.8333, 0.2711], ["H", 0.0, 0.3333, 0.2711], ["Hf", 0.985, 0.1882, 0.9302], ["Hf", 0.529, 0.6463, 0.8785], ["O", 0.6545, 0.3278, 0.6678], ["O", 0.1784, 0.8541, 0.6701], ["Hf", 0.8529, 0.3577, 0.8785], ["O", 0.4814, 0.486, 0.6688], ["O", 0.7217, 0.1996, 0.7889], ["O", 0.6871, 0.6617, 0.9073], ["Hf", 0.5413, 0.1446, 0.9276], ["Hf", 0.1302, 0.4894, 0.771], ["Hf", 0.32, 0.2514, 0.873], ["O", 0.6874, 0.8308, 0.8516], ["Hf", 0.7986, 0.0864, 0.7658], ["Al", 0.2445, 0.0357, 0.8177], ["Hf", 0.4957, 0.538, 0.7488], ["N", 0.9959, 0.9967, 0.9583], ["N", 0.9474, 0.5051, 0.784], ["O", 0.3751, 0.6748, 0.8505], ["Hf", 0.6483, 0.1889, 0.6987], ["O", 0.7308, 0.3182, 0.8387], ["O", 0.2431, 0.6962, 0.7892], ["O", 0.667, 0.8304, 0.9611], ["O", 0.8468, 0.5033, 0.9077], ["N", 0.0157, 0.4803, 0.8437], ["Hf", 0.339, 0.1922, 0.7519], ["O", 0.5183, 0.8208, 0.9038], ["N", 0.1199, 0.0547, 0.8506], ["N", 0.0168, 0.347, 0.9006], ["O", 0.0129, 0.836, 0.9057], ["N", 0.5125, 0.9935, 0.9591], ["O", 0.6593, 0.3227, 0.9608], ["O", 0.3989, 0.0547, 0.7879], ["Hf", 0.351, 0.8601, 0.8767], ["O", 0.4748, 0.6987, 0.7323], ["O", 0.3143, 0.4919, 0.7864], ["O", 0.1768, 0.0087, 0.7289], ["N", 0.8299, 0.1747, 0.6719], ["N", 0.5192, 0.4969, 0.9615], ["O", 0.0097, 0.5063, 0.9626], ["Hf", 0.9956, 0.8774, 0.7539], ["O", 0.8398, 0.8477, 0.7222], ["Hf", 0.8245, 0.5141, 0.7481], ["Al", 0.8786, 0.3507, 0.8117], ["Hf", 0.7772, 0.7779, 0.8133], ["N", 0.5724, 0.6365, 0.7971], ["N", 0.6474, 0.0038, 0.7271], ["O", 0.8564, 0.6919, 0.7806], ["Hf", 0.9895, 0.3423, 0.7022], ["N", 0.485, 0.9996, 0.672], ["O", 0.3186, 0.6772, 0.6699], ["O", 0.6927, 0.1596, 0.8978], ["Hf", 0.6684, 0.4913, 0.933], ["O", 0.5637, 0.9168, 0.7882], ["N", 0.6687, 0.8169, 0.6732], ["Hf", 0.0466, 0.6465, 0.9306], ["N", 0.2068, 0.85, 0.8454], ["O", 0.1809, 0.1801, 0.9129], ["O", 0.5102, 0.4781, 0.8533], ["Hf", 0.4357, 0.7176, 0.8056], ["Hf", 0.133, 0.675, 0.7005], ["Al", 0.3232, 0.0121, 0.694], ["Hf", 0.1778, 0.4879, 0.8723], ["O", 0.9133, 0.7372, 0.8413], ["N", 0.1407, 0.52, 0.7259], ["O", 0.5162, 0.3703, 0.7752], ["O", 0.1952, 0.6696, 0.899], ["N", 0.3405, 0.3521, 0.7276], ["O", 0.8336, 0.6646, 0.6688], ["Hf", 0.8482, 0.0105, 0.6949], ["N", 0.8224, 0.3491, 0.7241], ["N", 0.8895, 0.9734, 0.789], ["N", 0.1554, 0.8224, 0.9592], ["O", 0.3341, 0.1658, 0.9622], ["O", 0.9909, 0.6949, 0.7291], ["Hf", 0.0333, 0.1499, 0.8233], ["O", 0.9511, 0.1613, 0.7292], ["O", 0.8494, 0.176, 0.9622], ["O", 0.1701, 0.3319, 0.67], ["Al", 0.7174, 0.0035, 0.8713], ["N", 0.3489, 0.0188, 0.9037], ["Hf", 0.4968, 0.8211, 0.6952], ["O", 0.2202, 0.3395, 0.8436], ["Al", 0.3301, 0.3366, 0.6865], ["O", 0.8344, 0.0011, 0.905], ["O", 0.834, 0.6648, 0.9601], ["O", 0.1197, 0.8888, 0.791], ["Al", 0.0579, 0.8716, 0.8647], ["O", 0.9943, 0.0077, 0.6683], ["Hf", 0.0473, 0.6909, 0.8129], ["Hf", 0.5581, 0.138, 0.8226], ["O", 0.863, 0.1382, 0.8474], ["O", 0.6725, 0.5657, 0.7256], ["Hf", 0.4188, 0.3982, 0.8125], ["O", 0.1578, 0.3249, 0.9627], ["N", 0.4143, 0.2028, 0.8372], ["O", 0.0134, 0.5074, 0.6692], ["O", 0.9917, 0.2801, 0.7909], ["Al", 0.5034, 0.826, 0.9446], ["Hf", 0.8333, 0.8458, 0.9311], ["Hf", 0.1871, 0.9977, 0.934], ["O", 0.3562, 0.6741, 0.9618], ["Al", 0.7352, 0.6979, 0.6955], ["O", 0.2279, 0.1826, 0.7932], ["Hf", 0.3374, 0.373, 0.9373], ["Hf", 0.4572, 0.9643, 0.7531], ["N", 0.3469, 0.4778, 0.899], ["O", 0.5461, 0.9871, 0.8524], ["N", 0.4662, 0.1314, 0.7261], ["O", 0.4933, 0.3216, 0.9113], ["O", 0.3245, 0.1688, 0.6702], ["O", 0.3173, 0.8424, 0.7197]]}, "definitions": "The barrier for holes is the channel's valence edge less the insulator's, and that for electrons is the insulator's conduction edge less the channel's. By our own rule, the glass's valence edge passes over one filled level for every 20 anions, which in oxides usually puts it 0.2 to 0.7 eV under the highest, and with nitrogen can put it further. Its conduction edge passes over up to as many empty levels that are spread over fewer than ten atoms.", "run_times": ["r²SCAN and HSE06 on the channel's crystal (8 atoms): 8 s on 16 vCPUs (Intel Xeon).", "melt, quench and vibrations of the glass with PET-MAD, 6 runs (106 atoms): 945 to 2,847 s each on 4 vCPUs (AMD EPYC, Intel Xeon).", "r²SCAN relaxation of the glass in the DFT code, 6 runs (106 atoms): 215 to 670 s each on 16 vCPUs (AMD EPYC, Intel Xeon).", "levels of the glass in the DFT code, once with HSE06 and twice with dielectric-dependent PBE0, 6 runs (106 atoms): 436 to 1,176 s each on 16 vCPUs (AMD EPYC, Intel Xeon).", "melt and quench of the insulator on the channel with PET-MAD, 10 runs (279 atoms): 593 to 1,929 s each on 16 vCPUs (AMD EPYC, Intel Xeon).", "r²SCAN relaxation of the stack in the DFT code, 10 runs (375 atoms): 245 to 558 s each on 16 vCPUs (AMD EPYC, Intel Xeon)."]}